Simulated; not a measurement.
{"formula": "TmAgSn", "space_group": "P-62m", "property": "plasma frequency and Fermi velocity", "method": {"name": "r²SCAN", "program": "Our DFT code and BoltzTraP2 26.3.1", "known_error": "In our tests on 28 metals, its plasma frequencies missed the measured ones by 13% in the median and were mostly too high, most of all in the magnets Fe and FeSn, at 1.7 and 2.6 times the measured."}, "notes": ["BoltzTraP2 interpolated the bands from 96 irreducible k-points. The sums over the Fermi surface are at 300 K, without spin–orbit coupling. The plasma frequency is Drude's, unscreened. All electrons are taken to have one mean free path λ, which isn't calculated. Correlations that make electrons heavier are left out.", "The remaining notes are on the crystal's structure and ground state.", "A real form can lie above another if it is made at high pressure or temperature. DFT can also misrank two forms, as r²SCAN puts rutile above anatase, and hcp Co above bcc.", "Tm is calculated as trivalent, with its 4f electrons held in the core, so their moment and levels are left out. Its PAW file is pslibrary's, regenerated with an added f projector that was set by agreement with VASP.", "The ground state's values with spin–orbit coupling are our DFT code's without it, plus the changes that VASP finds in r²SCAN, since our DFT code can't add it with our PAW files that hold 4f electrons in the core."], "values": {"plasma_frequency_eV": 1.73, "rms_fermi_velocity_1e5_m_per_s": 4.52, "resistivity_times_mean_free_path_1e-16_ohm_m2": 75.9, "lowest_plasma_frequency_eV": 1.42, "highest_plasma_frequency_eV": 2.23, "resistivity_times_mean_free_path_along_best_axis_1e-16_ohm_m2": 49.2, "resistivity_times_mean_free_path_along_worst_axis_1e-16_ohm_m2": 104}, "structure": {"cell": {"a": 7.308, "c": 4.433}, "sites": [["Tm", "3f", 0.4297, 0, 0], ["Ag", "3g", 0.753, 0, 0.5], ["Sn", "1a", 0, 0, 0], ["Sn", "2d", "1/3", "2/3", 0.5]], "relaxed_in": "r²SCAN", "starting_structure": "a calculated one from the Materials Project"}, "ground_state": {"method": "r²SCAN", "program": "our DFT code", "energy_above_hull_meV_per_atom": 21, "magnetic_order_without_4f_moments": "none"}, "notes_on_the_results": {"notes": ["The plasma frequency is 1.42 eV in the ab plane and 2.23 along c, with a root mean square of 1.73. On their own k-mesh, these sums have 0.13 states per eV and atom at the Fermi level.", "The resistivity times λ is 104 × 10⁻¹⁶ Ω m² in the ab plane and 49.2 along c, with a harmonic mean of 75.9.", "The remaining notes are on the crystal's structure and ground state.", "The crystal lies 21 meV per atom above another structure of this formula, one from the Materials Project in space group P6_3mc."]}, "run_times": {"this_property": ["Our DFT code, r²SCAN single point with band energies, 2 runs (9 atoms, 324 k-points): 42 s (bands at 48 k-points) and 56 s (bands at 96 k-points) on 4 vCPUs (AMD EPYC).", "Our DFT code, r²SCAN single point with band energies (9 atoms, 324 k-points, bands at 320 k-points): 22 s on 16 vCPUs (AMD EPYC).", "BoltzTraP2, band interpolation and Boltzmann transport, 2 runs (9 atoms, 5 bands): 3 s (48 irreducible k-points) and 4 s (96 irreducible k-points) on 4 vCPUs (Intel Xeon).", "Together these used 13 vCPU-minutes."]}}